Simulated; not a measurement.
{"formula": "Ni2SiO4", "space_group": "Pnma", "property": "refractive index and optical absorption", "method": {"name": "r²SCAN+U by independent particles, moved to HSE06's gap, without excitons, local fields, phonons or spin–orbit coupling", "program": "dft", "known_error": "We have no test on magnets, and in our tests on 54 other crystals with direct gaps over 1.2 eV, it missed the refractive index measured below the gap by 3% on average."}, "notes": ["In a magnet one shift for all transitions is crude, and those within an ion's own shell, which colour many such crystals, are missing.", "The onsets share the error of HSE06's gap. In our tests on 44 magnetic insulators of 3d metals, HSE06 missed the measured gap, mostly an edge of absorption, by 0.7 eV on average, and was usually too wide.", "The remaining notes are on the crystal's structure and ground state.", "In our tests on oxides of divalent Mn or Ni, the gap in r²SCAN with a U was mostly too narrow, by up to 1.8 eV.", "r²SCAN+U can choose the wrong magnetic order, or give one to a crystal that really has none."], "structure": {"cell": {"a": 10.139, "b": 5.92, "c": 4.735}, "sites": [["Ni", "4a", 0, 0, 0], ["Ni", "4c", 0.2268, 0.25, 0.4928], ["Si", "4c", 0.4058, 0.25, 0.9267], ["O", "4c", 0.055, 0.25, 0.7171], ["O", "4c", 0.4065, 0.25, 0.2683], ["O", "8d", 0.163, 0.5301, 0.2744]], "relaxed_in": "r²SCAN+U (U = 2.4 eV on Ni)", "starting_structure": "a measured one from the Crystallography Open Database"}, "values": {"refractive_index_at_long_wavelengths": 1.83, "electronic_permittivity": 3.36, "refractive_index_at_589_nm": 1.86, "refractive_index_at_589_nm_by_polarisation": {"along a": 1.84, "along b": 1.85, "along c": 1.88}, "birefringence_at_long_wavelengths": 0.04, "birefringence_at_589_nm": 0.043, "abbe_number": 46, "onset_of_direct_absorption_at_1_per_μm_eV": 5.31, "onset_above_band_gap_eV": 0.19, "onset_of_direct_absorption_at_10_per_μm_eV": 5.56, "direct_absorption_at_589_nm_per_μm": 0, "efficiency_of_an_ideal_solar_cell_0.5_μm_thick_by_direct_absorption_percent": 0.0}, "measured": ["Measured: refractive index 2.019 (orthorhombic, at 589 nm, greatest principal value).", "Measured: refractive index 1.987 (orthorhombic, at 589 nm, middle principal value).", "Measured: refractive index 1.976 (orthorhombic, at 589 nm, least principal value)."], "ground_state": {"method": "r²SCAN+U", "program": "dft", "energy_above_hull_meV_per_atom": 0, "magnetic_order": "antiferromagnetic"}, "notes_on_the_results": {"notes": ["Every transition is moved up by 1.26 eV, which makes the least direct gap 5.16 eV, as in HSE06. The band gap in HSE06 is 5.12 eV, and without phonons nothing is absorbed between the two.", "The transition across r²SCAN+U's least direct gap is weak: its Kane energy 2|p|²/m is 0.01 eV, as a mean over polarisations (0.00 along a, 0.03 along b and 0.00 along c). That is summed over the 2 transitions within about 0.03 eV of the lowest. The first transition at that point whose mean Kane energy is 1 eV or more lies 2.28 eV higher.", "The polarisations' onsets lie close together: their spread, from where one reaches 1 per μm to where all do, is 0.07 eV.", "Up to 12 eV, the mean ε₂, smoothed, has peaks of 1.8 at 6.3 eV and 2.4 at 8.5 eV."]}, "run_times": {"this_property": ["HSE06 single point with band energies (56 atoms, 8 k-points, bands at 3 k-points, spin-polarised): 9.3 min on 32 vCPUs (AMD EPYC).", "r²SCAN+U single point with independent-particle optics, 2 runs (56 atoms, 72 k-points, spin-polarised): 4.0 min (1 k-point for the optics, 165 empty bands) and 1.8 h (217 empty bands) on 16 vCPUs (AMD EPYC).", "Together these used 34 vCPU-hours."]}}